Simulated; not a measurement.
{"formula": "TiTaNb2", "space_group": "F-43m", "property": "magnetic moments under pressure", "method": {"name": "r²SCAN, from cells of slightly less and more volume with the shape and atoms relaxed, at 0 K", "program": "dft", "known_error": "In our tests of r²SCAN on three strongly magnetic metals, the net moment's fall with pressure was within 12% of the measured one in two of them, but three times too small in YFe₂, and in 29 crystals whose d ln m/d ln V was 1 or more, another meta-GGA found no magnetic order in half, and typically differed by a factor of two in the rest."}, "notes": ["The values leave out spin–orbit coupling.", "The remaining notes are on the crystal's structure and ground state.", "r²SCAN can give a metal moments that are too large, or that the real one lacks, and can choose the wrong order."], "structure": {"cell": {"a": 6.586}, "sites": [["Ti", "4a", 0, 0, 0], ["Ta", "4c", 0.25, 0.25, 0.25], ["Nb", "4b", 0.5, 0.5, 0.5], ["Nb", "4d", 0.75, 0.75, 0.75]], "relaxed_in": "r²SCAN", "starting_structure": "a calculated one from the Open Quantum Materials Database"}, "values": {"log_moment_slope_with_log_volume": 5.5, "hydrostatic_bulk_modulus_GPa": 154}, "ground_state": {"method": "r²SCAN", "program": "dft", "energy_above_hull_meV_per_atom": 55, "magnetic_order": "ferromagnetic"}, "notes_on_the_results": {"notes": ["With 2% less and more volume (steps of 0.02 in ln V), and the shape and atoms relaxed, in the same magnetic order, the pressure changes by +3.21 and −2.95 GPa, which is a bulk modulus of 154 GPa.", "The integral of the spin density's size, which is 0.43 μB per atom, changes by −10.53% when squeezed and by +11.46% when stretched, so d ln m/d ln V is 5.50. The net moment changes by −0.097 and +0.101 μB per formula unit."]}, "run_times": {"this_property": ["r²SCAN relaxation in a fixed cell, 3 runs (4 atoms, 14×14×14 k-mesh, spin-polarised, 1 step): 6 to 15 s each on 16 vCPUs, summing to 28 s."]}}